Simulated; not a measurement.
{"formula": "Ba2AgAu2", "space_group": "Immm", "property": "Mössbauer parameters", "of": {"nucleus": "197Au"}, "method": {"name": "r²SCAN", "program": "dft", "known_error": "Those of linear gold(I) were 11 to 38% too small, and those of square-planar gold(III) up to 1.9 mm/s off, most of all where the measured one is near zero."}, "notes": ["Spin–orbit coupling is left out, which can move the gradients at and beside Au. In our tests it moved some heavy elements' by next to nothing, and Bi's in Bi₂Se₃ by over half.", "The line was fitted to shifts from −1.47 to +2.45 mm/s, so one outside that range may be further off."], "structure": {"cell": {"a": 4.583, "b": 6.978, "c": 9.339}, "sites": [["Ba", "4i", 0, 0, 0.2921], ["Ag", "2b", 0, 0.5, 0.5], ["Au", "4g", 0, 0.2765, 0]], "relaxed_in": "r²SCAN", "starting_structure": "a calculated one from the Open Quantum Materials Database"}, "values": {"sites": {"Au": {"isomer_shift_mm_per_s": null, "quadrupole_splitting_mm_per_s": 2.42, "Vzz_1e21_V_per_m2": 22.8, "asymmetry": 0.02, "Vzz_axis": "along c"}}}, "ground_state": {"method": "r²SCAN", "program": "dft", "energy_above_hull_meV_per_atom": 53, "magnetic_order": "none"}, "notes_on_the_results": {"notes": ["The parameters are for atoms at rest. Velocities are for the γ ray of 77.3 keV. The splitting has the sign of eQVzz, for the ground level's tabulated quadrupole moment Q of +547 mb (Stone, IAEA, INDC(NDS)-0833, 2021).", "At Au the isomer shift comes out as +6.76 mm/s.", "By Löwdin's projections in the DFT code, Au's d orbitals hold 9.72 electrons, and dxy + dx²−y² − (dxz + dyz)/2 − dz² is +0.02, with z along the axis of Vzz. These counts move charge from anions to cations, so they compare only between sites with like neighbours, and to about 0.03 electron. A positive imbalance makes Vzz more positive, but uneven p orbitals, which aren't counted, often outweigh it.", "The isomer shift is against a source in Pt, from the density at the nucleus by a straight line that is fitted to the measured shifts of 12 sites. It misses those by nearly a fifth of their range, so the shift isn't given as a value.", "The remaining notes are on the crystal's structure and ground state.", "Another structure of this formula, one from Alexandria in space group C2/m, lies 39 meV per atom below the crystal."]}, "run_times": {"this_property": ["r²SCAN single point with electric field gradients (5 atoms, 2,592 k-points): 46 s on 4 vCPUs (Intel Xeon).", "r²SCAN single point with electric field gradients on a coarser k-mesh as a check (5 atoms, 1,215 k-points): 24 s on 4 vCPUs (Intel Xeon).", "r²SCAN single point (5 atoms, 576 k-points): 24 s on 4 vCPUs (AMD EPYC).", "Together these used 6.3 vCPU-minutes."]}}